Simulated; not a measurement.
{"formula": "TmIn3", "space_group": "Pm-3m", "property": "plasma frequency and Fermi velocity", "method": {"name": "r²SCAN", "program": "Our DFT code and BoltzTraP2 26.3.1", "known_error": "In our tests on 28 metals, its plasma frequencies missed the measured ones by 13% in the median and were mostly too high, most of all in the magnets Fe and FeSn, at 1.7 and 2.6 times the measured."}, "notes": ["BoltzTraP2 interpolated the bands from 1240 irreducible k-points. The sums over the Fermi surface are at 300 K, without spin–orbit coupling. The plasma frequency is Drude's, unscreened. All electrons are taken to have one mean free path λ, which isn't calculated. Correlations that make electrons heavier are left out.", "The remaining notes are on the crystal's structure and ground state.", "Tm is calculated as trivalent, with its 4f electrons held in the core, so their moment and levels are left out. Its PAW file is pslibrary's, regenerated with an added f projector that was set by agreement with VASP."], "structure": {"cell": {"a": 4.574}, "sites": [["Tm", "1a", 0, 0, 0], ["In", "3c", 0, 0.5, 0.5]], "relaxed_in": "r²SCAN", "starting_structure": "a measured one from the Crystallography Open Database"}, "values": {"plasma_frequency_eV": 6.66, "rms_fermi_velocity_1e5_m_per_s": 9.24, "resistivity_times_mean_free_path_1e-16_ohm_m2": 11.1}, "ground_state": {"method": "r²SCAN", "program": "our DFT code", "energy_above_hull_meV_per_atom": 0, "magnetic_order_without_4f_moments": "none"}, "notes_on_the_results": {"notes": ["On their own k-mesh, these sums have 0.48 states per eV and atom at the Fermi level."]}, "run_times": {"this_property": ["Our DFT code, r²SCAN single point with band energies, 8 runs (4 atoms, 500 k-points): from 7 s (bands at 40 k-points) to 16 s (bands at 506 k-points) on 4 vCPUs (AMD EPYC), summing to 94 s.", "Our DFT code, r²SCAN single point with band energies (4 atoms, 500 k-points, bands at 1,240 k-points): 13 s on 16 vCPUs (AMD EPYC).", "BoltzTraP2, band interpolation and Boltzmann transport, 5 runs (4 atoms, 3 bands): from 8 s (40 irreducible k-points) to 28 s (1,240 irreducible k-points) on 4 vCPUs (AMD EPYC), summing to 63 s.", "Together these used 14 vCPU-minutes."]}}